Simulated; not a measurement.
{"formula": "Rb3OBr", "space_group": "Pnma", "property": "relaxed structure and formation energy", "method": {"name": "r²SCAN+rVV10", "program": "dft"}, "notes": ["A learned potential took the relaxation's first steps, and DFT finished it. No distortion of lower symmetry was looked for, except any that an order of spins or orbitals brings, so the crystal may be unstable against one.", "The hull is built from a list of measured and predicted phases of these elements, in the same method. Most of those were relaxed by a learned potential and then loosely by DFT, which in a few left the potential's cell as it was.", "A label such as Rb1 counts that element's sites, in the structure's order.", "The formation energy is relative to bcc Rb, O₂ molecules and solid Br₂.", "The gap in r²SCAN+rVV10 is typically 20 to 30% too narrow, by our tests."], "structure": {"cell": {"a": 8.928, "b": 4.317, "c": 16.013}, "sites": [["Rb", "4c", 0.0234, 0.25, 0.0933], ["Rb", "4c", 0.1746, 0.25, 0.4992], ["Rb", "4c", 0.2933, 0.25, 0.7946], ["O", "4c", 0.1687, 0.25, 0.9397], ["Br", "4c", 0.4115, 0.25, 0.1721]], "relaxed_in": "r²SCAN+rVV10", "before_relaxation": {"source": "a guess, made by putting other elements into another crystal's structure, and relaxing or resizing it with learned potentials", "space_group": "Pnma", "cell": {"a": 9.074, "b": 4.353, "c": 16.249}, "sites": [["Rb", "4c", 0.0242, 0.25, 0.0934], ["Rb", "4c", 0.1805, 0.25, 0.4973], ["Rb", "4c", 0.2922, 0.25, 0.7955], ["O", "4c", 0.1654, 0.25, 0.9381], ["Br", "4c", 0.4122, 0.25, 0.1713]]}}, "values": {"formation_energy_eV_per_atom": -1.483, "energy_above_hull_meV_per_atom": 0, "cohesive_energy_eV_per_atom": 2.85, "band_gap_eV": 1.59, "gap_is_direct": false, "least_direct_gap_eV": 1.68, "density_g_per_cm3": 3.79, "volume_Å3_per_atom": 30.86, "magnetic_order": "none", "dimensions_of_bonding": 3, "is_polar": false, "nearest_neighbours_Å": {"Rb–O": 2.58, "Rb–Br": 3.44}, "neighbours": {"Rb1": "3 O (1 at 2.78 and 2 at 2.81 Å), 5 Rb (1 at 3.45, 2 at 3.71 and 2 at 3.77 Å) and 2 Br at 3.69 and 3.89 Å [distorted RbO₃Br₂ trigonal bipyramid]", "Rb2": "2 O at 2.74 Å (104° apart), 1 Rb at 3.45 Å and 3 Br (2 at 3.59 and 1 at 3.61 Å)", "Rb3": "1 O at 2.58 Å and 4 Br (2 at 3.44 and 2 at 3.45 Å) [RbOBr₄ square pyramid]", "O": "6 Rb at 2.58 to 2.81 Å", "Br": "9 Rb at 3.44 to 3.89 Å"}, "lowest_mixture_of_other_formulas": [{"formula": "Rb6OBr4", "space_group": "R-3c", "share_of_atoms": 0.55, "formation_energy_eV_per_atom": -1.77, "structure_is_from": "the Materials Project"}, {"formula": "Rb2O", "space_group": "Fm-3m", "share_of_atoms": 0.45, "formation_energy_eV_per_atom": -1.123, "structure_is_from": "the Materials Project"}], "energy_above_that_mixture_meV_per_atom": -4}, "notes_on_the_results": {"notes": ["Another structure of this formula, one built by analogy with a form of Cs₃OBr, in space group P6_3/mmc, lies 14 meV per atom above the crystal.", "The relaxed crystal is itself among the listed phases, one built by analogy with a form of Rb₃OCl.", "No moments survive from a start with parallel spins.", "The band gap is indirect, from the zone-boundary point k = (0, 0.5, 0.5) to Γ. The least direct gap lies at Γ. Here k is in the reciprocal axes of the conventional cell."], "on_the_method": {"known_error": "On compounds with a large volume per atom in our tests, it missed measured formation enthalpies by 0.06 eV per atom and volumes by 1.7% on average. Its competing phases and elements may have used any of our builds. Put on one zero, their energies agreed within 0.13 meV per atom in nine of ten, but about one magnetic run in fifty ended in another state."}}, "run_times": {"relaxation_and_ground_state": ["The learned potential PET-MAD, first guess at the structure, which DFT may not use (20 atoms): 8 s on 4 vCPUs (Intel Xeon).", "r²SCAN+rVV10 single point (20 atoms, 16 k-points, spin-polarised): 60 s on 4 vCPUs (Intel Xeon).", "r²SCAN+rVV10 single point (20 atoms, 72 k-points): 7 s on 16 vCPUs (AMD EPYC).", "r²SCAN+rVV10 relaxation (20 atoms, 16 k-points, 6 steps): 9 s on 16 vCPUs (AMD EPYC).", "r²SCAN+rVV10 single point with band energies, 2 runs (20 atoms, 16 k-points): 9 s (bands at 18 k-points) and 23 s (bands at 45 k-points) on 16 vCPUs (Intel Xeon).", "Together these used 17 vCPU-minutes."]}}